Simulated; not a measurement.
{"formula": "Ni5Zn2Sb", "space_group": "I4/mmm", "property": "Bader charges", "method": {"name": "r²SCAN, with Bader's analysis of the density", "program": "our DFT code", "known_error": "In our tests on over 100 crystals, our DFT code's and VASP's mean charges of an element differed by 0.01 e in the median, and by about 0.3 e at most, in perchlorates, where our DFT code's match a calculation with all the electrons."}, "notes": ["Sites are numbered by element in the order of the structure's list, and are given only where an element's atoms differ by 0.05 e or more.", "A Bader charge is not an oxidation state: in a salt it's usually smaller, and in an alloy it also counts how the atoms share the space.", "Our own script averages the atoms' charges, and gives any maximum of the density on a bond between two like atoms of a non-metal or metalloid to those atoms.", "Electrons between the atoms, as in an electride, count as an atom's unless the density has a maximum there.", "The values leave out spin–orbit coupling."], "structure": {"cell": {"a": 3.724, "c": 13.932}, "sites": [["Ni", "2a", 0, 0, 0], ["Ni", "8g", 0, 0.5, 0.1295], ["Zn", "4e", 0, 0, 0.2465], ["Sb", "2b", 0, 0, 0.5]], "relaxed_in": "r²SCAN", "starting_structure": "a calculated one from the Alexandria database"}, "values": {"mean_charges_e": {"Ni": -0.15, "Zn": 0.23, "Sb": 0.31}, "charges_of_unlike_sites_e": {"Ni1": -0.1, "Ni2": -0.17}, "mean_basin_volumes_Å3": {"Ni": 11.6, "Zn": 11.2, "Sb": 16.2}}, "ground_state": {"method": "r²SCAN", "program": "our DFT code", "energy_above_hull_meV_per_atom": 27, "magnetic_order": "none"}, "run_times": {"this_property": ["Our DFT code, r²SCAN single point with Bader charges (8 atoms, 1,125 k-points): 28 s on 4 vCPUs (AMD EPYC)."]}}